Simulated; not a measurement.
{"material": "amorphous In₅₈Zn₃₇Ga₅ oxide", "family": "amorphous oxide semiconductors", "design": {"base": "In", "second": "Zn", "second_percent": 37, "third": "Ga", "third_percent": 5, "fourth": null, "fourth_percent": 0}, "nominal_atomic_percent": {"Ga": 2.16, "In": 25.05, "O": 56.8, "Zn": 15.98}, "method": "The learned potential PET-MAD-S 1.6 cooled 6 melts of about 100 atoms (starting temperature 3000 to 3300 K) at 66 to 72 K/ps, with its pressure corrected to DFT's, to 45% of their starting temperature, and then to 300 K in a few ps. r²SCAN+rVV10 then relaxed each glass's atoms and volume at 0 K. Springs kept the hot anions from pairing. So fast a quench leaves more disorder than a real glass has, and the composition may really crystallise or unmix. VASP then calculated the cells in r²SCAN+rVV10 at one k-point, without spin. A cell counts as relaxed if no force is over 0.15 eV/Å. A learned potential proposes how the ions follow a strain or a field, and directions in which it slides are pinned. That can leave one cell's modulus a fifth too high. The moduli are Voigt's averages, an upper bound. Neighbours are counted within 1.32 times the cation's usual distance to its three nearest anions, and their means are over the cations. The mean bond length averages each kind of bond's median. The formation energy is from the elements' crystals and molecules, whose runs had their own cutoff and k-meshes, with no correction. The electrons' responses are plain r²SCAN's. ε∞ is from our DFT code, by perturbation theory on a 3×3×3 mesh, with the cells as VASP had relaxed them. The ions' part of κ is VASP's, with Born charges from a finite field at one k-point. The spectrum is VASP's, of independent electrons on a 3×3×3 mesh, with the empty bands raised by HSE06's shift. Tauc's line is fitted where α is 30,000 to 200,000 per cm, and no gap is given where it ends well below the cells' lowest transitions. The index is at 633 nm, from our DFT code's ε∞, with that spectrum's dispersion.", "check_against_measurements": {"summary": "Against measurements on dense films and bulk glasses of oxides and oxynitrides, this method's mean error, and its root-mean-square error in a change, were: density 1% low and 5% (45 cases); Young's modulus 18% low and 21% (29 cases); index 1% high and 3% (34 cases); dielectric constant κ 3% low and 37% (76 cases); Tauc gap 13% low and 23% (31 cases, and 1 with no value). Over amorphous materials of all sorts, they were 1% high and 2% for 50 bond lengths, and 1% high and 13% for 53 coordination numbers. No formation energy or thermal conductivity was compared. Those cases had ε∞ from VASP's finite field at one k-point, so the index and κ with our DFT code's ε∞ haven't been compared with measurements.", "properties": {"density": {"bar": "met", "least_change_taken_as_resolved": "12%"}, "Young's modulus": {"bar": "missed, with an error in a change of 21% (23% among films), against a bar of 11% and 64% for predicting no change", "least_change_taken_as_resolved": "26%"}, "refractive index": {"bar": "missed, with an error in a change of 4.1% among films, against a bar of 3.5% and 19% for predicting no change", "least_change_taken_as_resolved": "7%"}, "dielectric constant κ": {"bar": "missed, with an error in a change of 37% (45% among films), against a bar of 15% and 90% for predicting no change", "least_change_taken_as_resolved": "57%"}, "mean bond length": {"bar": "missed, with an error in a change of 2.7% among films, against a bar of 2% and 22% for predicting no change", "least_change_taken_as_resolved": "4%"}, "mean coordination number": {"bar": "missed, with an error in a change of 13% (15% among films), against a bar of 10% and 69% for predicting no change", "least_change_taken_as_resolved": "17%"}}}, "density_g_per_cm3": {"mean": 6.501, "standard_error": 0.048, "cells": 6}, "youngs_modulus_gpa": {"mean": 108.606, "standard_error": 2.308, "cells": 5}, "refractive_index": {"mean": 2.2, "standard_error": 0.008, "cells": 4}, "static_dielectric_constant": {"mean": 15.317, "standard_error": 0.841, "cells": 4}, "mean_coordination": {"mean": 5.1, "standard_error": 0.046, "cells": 6}, "mean_bond_length_angstrom": {"mean": 2.101, "standard_error": 0.002, "cells": 6}, "formation_energy_ev_per_atom": {"mean": -1.715, "standard_error": 0.004, "cells": 6}, "reuss_lower_bound_on_youngs_modulus_gpa": 100.063, "neighbours": {"Ga": {"O": {"number": 4.538, "median_distance_angstrom": 1.895}}, "In": {"O": {"number": 5.603, "median_distance_angstrom": 2.165}}, "O": {"Ga": {"number": 0.173, "median_distance_angstrom": 1.895}, "In": {"number": 2.474, "median_distance_angstrom": 2.165}, "Zn": {"number": 1.231, "median_distance_angstrom": 2.001}}, "Zn": {"O": {"number": 4.385, "median_distance_angstrom": 2.001}}}, "notes_on_the_results": {"remarks": ["Cell 6 gave no elastic constants. They came out unstable, which this method's noise can cause.", "HSE06's highest filled and lowest empty levels at Γ, which may be a defect's, lie 2.14, 2.22, 2.20, 2.08 eV apart in the cells. It puts the six levels on each side of the gap 1.16 eV further apart, on average, than r²SCAN does.", "No Tauc gap is given, since the fitted line ends below the cells' lowest transitions.", "The cells' own indices are 2.215, 2.183, 2.189, 2.213, and those cells' mean density is 6.506 g/cm³."]}, "run_times": ["r²SCAN response to a field in our DFT code, 4 runs (97 to 102 atoms): 27 to 34 s each on one H100."]}